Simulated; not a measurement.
{"step": "CH3CH(CH3)OH* → CH3C(CH3)OH* + H*", "covered_by": "(EtCp)*, 3 in the cell, or 1.9 a nm²", "abbreviations": {"EtCp": "ethylcyclopentadienyl, C7H9"}, "face": "Ru(0001)", "about": "Part of a network of reactions for the thermal atomic layer deposition of Ru on itself. The slab was cut from the crystal at rev-vdW-DF2's lattice (a = 2.711, c = 4.276 Å), and is 6.4 Å thick, with its lowest 50% of atoms held. In rev-vdW-DF2's tests of this slab with Cl, CO and an adatom, a finer k-mesh than the energies' moved an energy of adsorption by up to 0.01 eV (0.5%), a wider cell (where the site was the same) by 0.01 eV (0.6%), and more held layers by 0.07 eV (3.3%), where the percentages are of those energies' mean size.", "method": "Plane-wave PAW DFT in our DFT code. rev-vdW-DF2 made the structures and vibrations, from starts that learned potentials proposed, and r²SCAN+rVV10, optB88-vdW and RPBE are single points on those structures. optB88-vdW is close kin to rev-vdW-DF2, so their agreement shows little. RPBE has no dispersion, so it binds large fragments too weakly, to the slab and to each other. A star marks what is adsorbed. Energies are electronic, with no zero-point energy unless they say so. PET-MAD ran with D3 dispersion. The slab is Ru100, with its lowest 50 atoms held, in a cell of 1.59 nm² by 25 Å, with a dipole correction. Its k-mesh is 2×2 shifted for structures and 3×3 shifted for energies, which are extrapolated from a Gaussian smearing of 0.2 eV. Each energy had a search for lower electronic states. rev-vdW-DF2's also tested for a magnet, and the other methods have spin only where it found one. In a bond or a structure the slab's atoms are marked (s) and the layer's (l), and z is from the slab's highest atom under the layer alone. Atoms count as bonded within 1.22 times the sum of their covalent radii plus 0.1 Å, and hollows of different stacking aren't told apart. Wavenumbers are with the slab held still, so by the reduced mass the stretch of a bond to one of its atoms is too low, by up to about half where that atom is much the lighter. The layer is held still too, so the stretch of a heavy atom's bond to one of its light atoms can be several times too low. The layer's copies are spectators, and whatever the equation names is added to them. Every structure has that same count, which stay whole on the slab but are arranged anew, and its energy is taken against the layer alone, as its own search arranged it, which needn't be the lowest way. What is added can squeeze the spectators into the rest of a small cell, which can cost more than on a wide face at this coverage. Only a metal atom that is added, bare or in a complex, may bond to spectators, and not if one of its ligands is their like. Any other bond to one counts as another species, and so as another step. Whether such a layer would form, or last at a process's temperature, isn't tested here. Each reactant and product is at its lowest found, in a cell of its own with the whole layer.", "the_layer_alone_in_rev-vdW-DF2": {"copies_by_their_bonds": {"C to 1 Ru (×4); C to 2 Ru": 2, "C to 1 Ru (×5)": 1}}, "search": "The learned potential PET-MAD began 18 scans and 40 guesses with the bonds half made, tried tops in 112 further arrangements of the spectators, and refined the lowest. DFT tried 3 of its lowest paths, and a lower one may exist. Moves between sites, of the spectators too, are taken to be faster than the step.", "known_errors": ["Against 15 barriers of small molecules on Ru, Rh, Ir and NiAl, derived from measurements (three are those of functionals that match molecular beams, one of them RPBE), the mean absolute error was 0.41 eV (46% of the mean size) in rev-vdW-DF2, 0.50 (55%) in r²SCAN+rVV10, 0.35 (39%) in optB88-vdW and 0.16 (18%) in RPBE. On average rev-vdW-DF2 put the 7 from the gas 0.56 eV (77%) too low, the 5 splittings on the surface 0.29 eV (31%) too low and the 3 recombinations 0.28 eV (22%) too high. In rev-vdW-DF2, 29 differences between them of over 0.2 eV (0.87 on average) were 58% off, and 86% had the right sign. So rev-vdW-DF2 missed our pass mark (0.2 eV and 25%, with differences under 50% off and 85% right in sign). RPBE met it. Trends between faces are barely tested. No measured case had a halogen, a precursor or a large ligand, or was on Mo or a silicide.", "That check is of clean faces. Among spectators only two values were checked, water's binding among O on Ru and CO's barrier to burning among O on Rh (with 0.44 of a layer, against the measured 0.5), and the mean absolute error was 0.18 eV (20% of the mean size) in rev-vdW-DF2, 0.33 (37%) in r²SCAN+rVV10, 0.18 (21%) in optB88-vdW and 0.27 (30%) in RPBE. These are too few for a pass.", "A lower arrangement may exist. A fragment that is no step's reactant has seldom had such a start.", "Of 161 random states and tops on covered faces, a search twice as long from another seed found one lower by over 0.1 eV for 29 (18%), by 1.12 eV at most, and only a higher one for 25. It found one for 1 of the 2 that had none.", "In 14 random cases with no spin in the narrower cells, VASP's r²SCAN+rVV10 gave the saddles' heights over their two ends within 0.008 eV of this program's on average (1.0% of their mean size), and 0.04 eV at worst."], "outcome": "The top is a saddle that was converged on DFT's forces, with a negative curvature along its mode. DFT relaxations from its two sides gave the structures before and after it. Those could stop at 0.05 eV/Å, so either may be a shelf and no true minimum.", "top_above_the_reactants_eV": {"covered": {"rev-vdW-DF2": 1.04, "r²SCAN+rVV10": 1.03, "optB88-vdW": 1.15, "RPBE": 1.46, "range": "0.43 eV, 37% of their mean size (0.12 eV without RPBE)"}, "clean": {"rev-vdW-DF2": 0.81, "r²SCAN+rVV10": 0.78, "optB88-vdW": 0.92, "RPBE": 1.16}}, "top_above_the_free_molecule_eV": {"covered": {"rev-vdW-DF2": 0.26, "r²SCAN+rVV10": 0.11, "optB88-vdW": 0.22, "RPBE": 1.76, "range": "1.65 eV, 281% of their mean size (0.15 eV without RPBE)", "signs": "agree"}, "clean": {"rev-vdW-DF2": -0.1, "r²SCAN+rVV10": -0.32, "optB88-vdW": -0.05, "RPBE": 1.14}}, "rise_of_the_top_from_the_clean_face_eV": {"rev-vdW-DF2": 0.36, "r²SCAN+rVV10": 0.43, "optB88-vdW": 0.27, "RPBE": 0.62, "range": "0.35 eV, 83% of their mean size (0.16 eV without RPBE)", "signs": "agree"}, "rates": {"about": "By transition-state theory, at kT/h over the highest in free energy of the top and the two sides, with no tunnelling, diffusion or count of equivalent paths. Where two fragments meet, a constant is per site, and is to be multiplied by both coverages. The adsorbate's atoms vibrate harmonically on a rigid slab, with imaginary modes and those under 50 cm⁻¹ raised to that, which understates the entropy of what is loosely bound. They leave out the layer's own vibrations and the entropy of its arrangements. The products apart have no energy here, so no rise to them is counted.", "°C": [200, 300, 400], "forward": {"rev-vdW-DF2_zero_point_change_to_the_top_eV": -0.17, "rev-vdW-DF2_prefactor_over_the_top_at_300_°C_per_s": "5.9e+11", "log10_rate_constant_per_s": {"rev-vdW-DF2": [2.4, 4.1, 5.3], "r²SCAN+rVV10": [2.5, 4.2, 5.4], "optB88-vdW": [1.3, 3.2, 4.5], "RPBE": [-2.0, 0.4, 2.2], "range": [4.5, 3.8, 3.2], "range_without_RPBE": [1.2, 1.0, 0.9]}}, "from_the_gas": {"about": "Of an ideal gas that is trapped at every collision, and then either leaves or takes this step, on 15 sites a nm². It assumes a free way to where the path begins, which may be a ready hole in the layer, so the real chance may be orders of magnitude lower.", "collisions_per_site_and_s_at_10_Pa": [10000.0, 9500.0, 8700.0], "log10_chance_per_collision_if_the_way_in_is_free": {"rev-vdW-DF2": [-6.4, -6.0, -5.7], "r²SCAN+rVV10": [-4.8, -4.7, -4.6], "optB88-vdW": [-5.9, -5.7, -5.4], "RPBE": [-22.3, -19.2, -16.9], "range": [17.5, 14.5, 12.3], "range_without_RPBE": [1.6, 1.3, 1.1]}}}, "in_rev-vdW-DF2": {"apart": {"CH3CH(CH3)OH*": "O to 1 Ru", "H*": "H to 3 Ru"}, "along_the_path": {"before": {"eV_against_the_top_on_the_structures_mesh": -0.96, "parting_C5–H6_Å": 1.12, "bonded": "no bond to the slab"}, "top": {"eV_against_the_top_on_the_structures_mesh": 0.0, "parting_C5–H6_Å": 1.57, "bonded": "C to 1 Ru; H to 1 Ru; O to 1 Ru"}, "after": {"eV_against_the_top_on_the_structures_mesh": -0.67, "parting_C5–H6_Å": 2.45, "bonded": "C to 1 Ru; H to 3 Ru; O to 1 Ru"}}, "at_the_top": {"bonds_to_the_slab_Å": {"C5–Ru(s)": [2.51], "H6–Ru(s)": [1.7], "O11–Ru(s)": [2.27]}, "own_bonds_Å": {"C1–C5": 1.51, "C5–C7": 1.52, "C5–O11": 1.46}, "bader_charge_e": -0.2, "bader_charges_e": {"C1": 0.04, "C5": 0.3, "C7": 0.01, "O11": -1.04}, "work_function_eV": {"the_layer_alone": 3.76, "with_it": 3.53}, "wavenumbers_cm-1": "947i 93 116 117 188 223 240 268 319 391 424 496 514 550 755 897 925 969 1053 1071 1125 1273 1339 1355 1388 1401 1427 1433 1747 2834 2886 2904 2965 3011 3030 3321", "to_the_nearest_spectators_Å": ["H3–H(l) 2.14", "H10–H(l) 2.17", "H2–H(l) 2.35"], "structure_Å": "C1 0.00 0.00 2.86; H2 0.34 0.81 2.19; H3 -1.09 0.10 2.99; H4 0.48 0.15 3.85; C5 0.34 -1.37 2.33; H6 -0.26 -2.33 1.24; C7 0.03 -2.44 3.37; H8 0.28 -3.45 3.00; H9 0.60 -2.23 4.29; H10 -1.04 -2.44 3.61; O11 1.78 -1.38 2.10; H12 2.08 -2.33 2.07; Ru(s) -0.52 -1.23 -0.03; Ru(s) 2.14 -1.25 -0.13; H(l) -1.80 1.98 2.27; H(l) -2.62 -1.41 2.54; H(l) 2.64 1.15 2.49"}}, "notes": ["Some of the clean face's values are from a cell of another width.", "In RPBE the reactant lies above the free molecule at this structure, so barriers and rates from that state mean little there."], "doubts": ["The barrier to getting through the layer from the gas has no estimate here, and may be what limits this step."], "run_times": ["a search for a fragment's layers with the learned potential PET-MAD (244 atoms): 4,527 s on 16 vCPUs (AMD EPYC).", "anneals by molecular dynamics, and relaxations with a learned potential, and not DFT (148 atoms): 138 s on one shared H100.", "relaxations with a learned potential, and not DFT (148 atoms): 2 s on one shared H100.", "rev-vdW-DF2 relaxation of a slab in our DFT code, 4 runs (148 atoms): 525 to 856 s each on 16 vCPUs (AMD EPYC).", "rev-vdW-DF2 single point on a slab in our DFT code, with a search for lower electronic states, 4 runs (148 to 160 atoms): 71 to 1,738 s each on 16 vCPUs (AMD EPYC, Intel Xeon).", "a search for a fragment's poses with the learned potential PET-MAD (112 atoms): 652 s on 16 vCPUs (Intel Xeon).", "a search for a step's saddles with the learned potential PET-MAD, 2 runs (112 to 160 atoms): 1,329 to 3,476 s each on 16 vCPUs (Intel Xeon).", "a search for a fragment's poses among spectators with the learned potential PET-MAD (160 atoms): 866 s on 16 vCPUs (AMD EPYC).", "rev-vdW-DF2 search for a saddle and its ends in our DFT code, with the learned potential PET-MAD choosing the steps (160 atoms): 1,424 s on 16 vCPUs (AMD EPYC).", "r²SCAN+rVV10 single point on a slab in our DFT code, with a search for lower electronic states, 2 runs (148 to 160 atoms): 371 to 804 s each on 16 vCPUs (AMD EPYC, Intel Xeon).", "optB88-vdW single point on a slab in our DFT code, with a search for lower electronic states, 2 runs (148 to 160 atoms): 160 to 525 s each on 16 vCPUs (AMD EPYC, Intel Xeon).", "RPBE single point on a slab in our DFT code, with a search for lower electronic states, 2 runs (148 to 160 atoms): 97 to 863 s each on 16 vCPUs (AMD EPYC, Intel Xeon).", "rev-vdW-DF2 force constants of an adsorbate by finite differences in our DFT code, 2 runs (160 atoms): 1,571 to 3,282 s each on 16 vCPUs (AMD EPYC, Intel Xeon)."]}